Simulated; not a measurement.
{"formula": "FeRu3Ir4", "space_group": "C2/m", "property": "relaxed structure and formation energy", "method": {"name": "r²SCAN", "program": "dft", "known_error": "On magnetic metals in our tests, it missed measured formation enthalpies by 0.08 eV per atom and volumes by 2% on average. Its competing phases and elements may have used any of our builds. Put on one zero, their energies agreed within 0.13 meV per atom in nine of ten, but about one magnetic run in fifty ended in another state."}, "notes": ["A learned potential took the relaxation's first steps, and DFT finished it. No distortion of lower symmetry was looked for, except any that an order of spins or orbitals brings, so the crystal may be unstable against one.", "The values with spin–orbit coupling rest on a further run, with no atom moved and the spins started along c. All the others leave it out.", "The hull is built from a list of measured and predicted phases of these elements, in the same method. Most of those were relaxed by a learned potential and then loosely by DFT, which in a few left the potential's cell as it was.", "In our tests the cohesive energies of 22 transition metals missed by 0.4 eV per atom on average, and a compound carries its elements' errors in proportion.", "The states at the Fermi level are averaged over about 0.1 eV.", "A label such as Ru1 counts that element's sites, in the structure's order.", "The formation energy is relative to ferromagnetic bcc Fe, hcp Ru and fcc Ir.", "Our list of phases has no other structure of this formula, so none was compared.", "r²SCAN puts the magnetic metals Cr, Fe and Co too low in energy beside many of their compounds, so one that has been made can seem unstable, most of all where that element is among its competing phases. In our tests, the formation energies of CoSb, Co₂P, Zr₂Co, HfCo₂, FeGe, FeSi and Cr₃Si lay about 0.1 to 0.2 eV per atom above measured ones, but those of Pt's alloys with Cr or Fe (CrPt₃, FePt, FePt₃ and Fe₃Pt) lay about as far below.", "r²SCAN can give a metal moments that are too large, or that the real one lacks, and can choose the wrong order."], "values": {"formation_energy_eV_per_atom": -0.015, "energy_above_hull_meV_per_atom": 74, "cohesive_energy_eV_per_atom": 6.52, "band_gap_eV": 0.0, "states_at_fermi_level_per_eV_per_atom": 0.88, "unenhanced_sommerfeld_coefficient_mJ_per_K2_per_mol_of_atoms": 2.08, "density_g_per_cm3": 17.02, "volume_Å3_per_atom": 13.75, "magnetic_order": "antiferromagnetic", "kind_of_order_is_decided_in_this_method": true, "net_moment_μB_per_formula_unit": 0.0, "formation_energy_with_spin_orbit_eV_per_atom": -0.023, "band_gap_with_spin_orbit_eV": 0.0, "states_at_fermi_level_with_spin_orbit_per_eV_per_atom": 0.89, "dimensions_of_bonding": 3, "is_polar": false, "nearest_neighbours_Å": {"Ru–Ir": 2.66, "Ru–Ru": 2.66, "Fe–Ru": 2.68}, "neighbours": {"Fe": "4 Ru at 2.68 Å, 6 Ir (4 at 2.69 and 2 at 2.70 Å) and 2 Fe at 2.69 Å [cuboctahedron]", "Ru1": "6 Ir (4 at 2.68 and 2 at 2.70 Å), 4 Fe at 2.68 Å and 2 Ru at 2.69 Å [cuboctahedron]", "Ru2": "6 Ru (2 at 2.66, 2 at 2.69 and 2 at 2.71 Å) and 6 Ir at 2.66 to 2.73 Å [cuboctahedron]", "Ir1": "5 Ru (3 at 2.68 and 2 at 2.73 Å), 6 Ir (2 at 2.68 and 4 at 2.69 Å) and 1 Fe at 2.70 Å [cuboctahedron]", "Ir2": "4 Ru (2 at 2.66, 1 at 2.70 and 1 at 2.71 Å), 6 Ir (2 at 2.68 and 4 at 2.69 Å) and 2 Fe at 2.69 Å [cuboctahedron]"}, "lowest_mixture_of_other_formulas": [{"formula": "RuIr", "space_group": "Pmma", "share_of_atoms": 0.75, "formation_energy_eV_per_atom": -0.052, "structure_is_from": "our own calculations"}, {"formula": "FeIr", "space_group": "Pm-3m", "share_of_atoms": 0.25, "formation_energy_eV_per_atom": -0.2, "structure_is_by_analogy": true}], "energy_above_that_mixture_meV_per_atom": 74}, "structure": {"cell": {"a": 17.651, "b": 2.694, "c": 4.644, "beta": 94.79}, "sites": [["Fe", "2a", 0, 0, 0], ["Ru", "2d", 0, 0.5, 0.5], ["Ru", "4i", 0.2483, 0, 0.7524], ["Ir", "4i", 0.1246, 0, 0.3777], ["Ir", "4i", 0.3751, 0, 0.1237]], "relaxed_in": "r²SCAN", "before_relaxation": {"source": "a calculated one from the Alexandria database", "space_group": "C2/m", "cell": {"a": 17.705, "b": 2.717, "c": 4.681, "beta": 94.71}, "sites": [["Fe", "2a", 0, 0, 0], ["Ru", "2d", 0, 0.5, 0.5], ["Ru", "4i", 0.2484, 0, 0.7518], ["Ir", "4i", 0.1247, 0, 0.3759], ["Ir", "4i", 0.3768, 0, 0.1224]]}}, "run_times": {"relaxation_and_ground_state": ["The learned potential PET-OMat, first guess at the structure, which DFT may not use (8 atoms): 13 s on 4 vCPUs (AMD EPYC).", "r²SCAN single point, 2 runs (8 atoms): 12 s (80 k-points, spin-polarised) and 15 s (450 k-points, light settings) on 4 vCPUs.", "r²SCAN single point, 13 runs (spin-polarised): from 11 s (8 atoms, 450 k-points, light settings) to 2.3 min (32 atoms, 180 k-points, light settings) on 16 vCPUs, summing to 8.1 min.", "r²SCAN relaxation, 4 runs (spin-polarised): from 18 s (8 atoms, 360 k-points, 5 steps) to 58 s (16 atoms, 480 k-points, 4 steps) on 16 vCPUs (AMD EPYC), summing to 2.5 min.", "r²SCAN single point with band energies (16 atoms, 480 k-points, bands at 301 k-points, spin-polarised): 3.1 min on 16 vCPUs (Intel Xeon).", "r²SCAN single point with density of states (16 atoms, 144 k-points, 1,152-point k-mesh for the density of states, spin-polarised): 43 s on 16 vCPUs (Intel Xeon).", "r²SCAN+SOC single point with density of states (16 atoms, 144 k-points, 1,152-point k-mesh for the density of states): 2.8 min on 16 vCPUs (AMD EPYC).", "Together these used 4.6 vCPU-hours."]}}